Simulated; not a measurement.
{"formula": "C28H16Br4N4", "space_group": "P-1", "property": "spin–orbit splittings at the band edges", "method": {"name": "r²SCAN with spin–orbit coupling", "program": "dft", "known_error": "In our tests on 11 semiconductors with no atom heavier than tellurium, r²SCAN's split-off energies were typically 5% under the measured ones (in Carrier and Wei, arXiv:cond-mat/0403409), while its gaps are usually too narrow, and its spin splittings have had only one test against measurement (Sakano et al., arXiv:1205.3005)."}, "notes": ["The bands, and so the gap, were made self-consistent with spin–orbit coupling, with no atom moved.", "The crystal has an inversion, which with time reversal keeps every level twofold, so no band's spins are split.", "Coordinates of k are in the reciprocal axes of the conventional cell.", "The remaining notes are on the crystal's structure and ground state.", "In a crystal of molecules, the gap in r²SCAN+rVV10 was typically 35 to 45% narrower than by G₀W₀ in our tests."], "structure": {"cell": {"a": 5.988, "b": 10.023, "c": 10.968, "alpha": 68.4, "beta": 85.05, "gamma": 79.41}, "sites": [["C", "2i", 0.0196, 0.3017, 0.0559], ["C", "2i", 0.0924, 0.8286, 0.6755], ["C", "2i", 0.108, 0.1133, 0.7914], ["C", "2i", 0.1234, 0.1241, 0.2761], ["C", "2i", 0.1629, 0.1763, 0.656], ["C", "2i", 0.1806, 0.1903, 0.139], ["C", "2i", 0.186, 0.6553, 0.8941], ["C", "2i", 0.2427, 0.7211, 0.7592], ["C", "2i", 0.2585, 0.0076, 0.8758], ["C", "2i", 0.3642, 0.5496, 0.3313], ["C", "2i", 0.3695, 0.1338, 0.607], ["C", "2i", 0.4557, 0.5165, 0.4452], ["C", "2i", 0.4689, 0.9761, 0.3088], ["C", "2i", 0.4738, 0.9585, 0.8286], ["H", "2i", 0.0569, 0.8493, 0.1728], ["H", "2i", 0.0638, 0.3502, 0.9529], ["H", "2i", 0.0384, 0.2588, 0.5914], ["H", "2i", 0.1343, 0.8821, 0.5725], ["H", "2i", 0.219, 0.9586, 0.9794], ["H", "2i", 0.3085, 0.5704, 0.9581], ["H", "2i", 0.409, 0.6863, 0.7231], ["H", "2i", 0.4144, 0.1796, 0.5038], ["N", "2i", 0.2686, 0.0183, 0.3585], ["N", "2i", 0.3811, 0.1477, 0.0891], ["Br", "2i", 0.1127, 0.4662, 0.317], ["Br", "2i", 0.4789, 0.6738, 0.1721]], "relaxed_in": "r²SCAN+rVV10", "starting_structure": "a measured one from the Crystallography Open Database"}, "values": {"r²SCAN_gap_without_the_coupling_eV": 2.01, "r²SCAN_gap_with_the_coupling_eV": 2.01, "valence_top_at": "zone-boundary point k = (0, 0.5, 0)", "conduction_bottom_at": "zone-boundary point k = (0.5, 0.5, 0)", "valence_spin_splitting_meV": 0, "valence_spin_splitting_coefficient_α_eV_Å": 0, "conduction_spin_splitting_meV": 0, "conduction_spin_splitting_coefficient_α_eV_Å": 0}, "ground_state": {"method": "r²SCAN+rVV10", "program": "dft", "energy_above_hull_meV_per_atom": 398, "magnetic_order": "none"}, "notes_on_the_results": {"notes": ["Without the coupling, neither edge is a threefold level that lies clear of the other bands, so no split-off energy is given.", "The remaining notes are on the crystal's structure and ground state.", "Its volume ends 6% smaller than in the measured structure from which it began. The calculation leaves out thermal and zero-point expansion."]}, "run_times": {"this_property": ["r²SCAN single point, 2 runs (52 atoms): 11 s (24 k-points) and 25 s (72 k-points) on 16 vCPUs (Intel Xeon).", "r²SCAN single point with band energies, 2 runs (52 atoms, 24 k-points): 26 s (bands at 81 k-points) and 31 s (bands at 59 k-points) on 16 vCPUs (Intel Xeon).", "r²SCAN+SOC single point with band energies (52 atoms, 24 k-points, with a search for the band edges over many further k-points): 36 s on 16 vCPUs (Intel Xeon).", "Together these used 34 vCPU-minutes."]}}